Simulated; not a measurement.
{"formula": "Li3FeO4", "space_group": "P2/c", "property": "effective masses", "method": {"name": "r²SCAN+U without spin–orbit coupling or phonons, as the bare bands' conductivity masses, averaged over each edge's carriers at 300 K", "program": "The DFT code and BoltzTraP2 26.3.1"}, "notes": ["A carrier's mass is the harmonic mean over directions.", "The distance to the next band is the least at one k-point, among the states within 0.1 eV of the edge.", "The moments are held in their order, which a real crystal may have lost at 300 K. Another order, even of nearly the same energy, can halve or double a heavy mass.", "These masses can depend strongly on the U, and with the same U two codes differed by a quarter in one of our tests. Real carriers in such a crystal may hop as small polarons, which are left out.", "Coordinates of k are in the reciprocal axes of the conventional cell.", "The remaining notes are on the crystal's structure and ground state.", "In our tests on oxides, the gap in r²SCAN with a U missed measured ones by 0.5 eV on average, and was about as often too wide as too narrow.", "r²SCAN+U can choose the wrong magnetic order, or give one to a crystal that really has none."], "caution": "Some of these results are doubtful; see the notes after them.", "structure": {"cell": {"a": 4.996, "b": 5.715, "c": 4.882, "beta": 110.26}, "sites": [["Li", "2e", 0, 0.1182, 0.25], ["Li", "2e", 0, 0.6318, 0.25], ["Li", "2f", 0.5, 0.8816, 0.25], ["Fe", "2f", 0.5, 0.3605, 0.25], ["O", "4g", 0.2625, 0.1486, 0.0284], ["O", "4g", 0.2833, 0.3921, 0.4916]], "relaxed_in": "r²SCAN+U (U = 2.5 eV on Fe)", "starting_structure": "a calculated one from the Open Quantum Materials Database"}, "values": {"electron_mass_mₑ": 6.9, "electron_masses_by_direction_mₑ": {"at 11° from [10−1]": 5.3, "along b": 6.1, "at 10° from [101]": 12}, "electron_density_of_states_mass_mₑ": 10, "effective_density_of_conduction_states_at_300_K_per_cm3": 8e+20, "conduction_bottom_at": "near k = (0.26, 0.02, −0.39)", "distance_to_the_next_conduction_band_of_its_spin_eV": 0.06, "hole_mass_mₑ": 2.6, "hole_masses_by_direction_mₑ": {"along b": 1.7, "along [101]": 1.9, "at 2° from [10−1]": 24}, "hole_density_of_states_mass_mₑ": 3.9, "effective_density_of_valence_states_at_300_K_per_cm3": 2e+20, "valence_top_at": "Γ", "distance_to_the_next_valence_band_of_its_spin_eV": 0.08}, "ground_state": {"method": "r²SCAN+U", "program": "dft", "energy_above_hull_meV_per_atom": 0, "magnetic_order": "antiferromagnetic"}, "notes_on_the_results": {"notes": ["The gap of these bands, 1.58 eV, is well under HSE06's, 2.66, but HSE06 can overstate the gaps of such compounds, so either may be the nearer."], "on_the_method": {"known_error": "We have no test on magnets or on bands as narrow as its electrons', whose masses depend strongly on the functional and the U, and whose real carriers often hop as small polarons."}}, "run_times": {"this_property": ["r²SCAN+U single point with band energies, 6 runs (16 atoms, 300 k-points, spin-polarised): from 15 s (bands at 281 k-points) to 57 s (bands at 320 k-points) on 16 vCPUs, summing to 2.9 min.", "BoltzTraP2, band interpolation and Boltzmann transport (16 atoms, 14 bands, 632 irreducible k-points): 15 s on 4 vCPUs (Intel Xeon).", "Together these used 47 vCPU-minutes."]}}